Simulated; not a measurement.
{"formula": "VCrB3", "space_group": "Cmcm", "property": "electric field gradients and quadrupole couplings", "method": {"name": "r²SCAN", "program": "dft", "known_error": "In our tests on 74 crystals, none a known magnet or with a U, 83 quadrupole couplings lay typically 10% from the measured ones, but small ones can be far off, and in four salts with nearly degenerate d orbitals Fe's Mössbauer splittings were mostly 1.6 to 3 times too large."}, "notes": ["The gradients are for atoms at rest. Vzz is the tensor's principal value of largest size. A coupling is the size of eQVzz/h, for the isotope's tabulated quadrupole moment Q (Stone, IAEA, INDC(NDS)-0833, 2021). A site's number counts its element's sites in the structure's order.", "The gradients are those of the magnetic state, whose order, uneven filling of the orbitals or slight distortion can give a site a gradient or an asymmetry that the structure's symmetry forbids. Where it makes a site's atoms differ, the largest is given. An NQR line leaves out the hyperfine field of that order, which would split it.", "The remaining notes are on the crystal's structure and ground state.", "r²SCAN can give a metal moments that are too large, or that the real one lacks, and can choose the wrong order."], "caution": "Some of these results are doubtful; see the notes after them.", "values": {"sites": {"V": {"Vzz_1e21_V_per_m2": 1.58, "asymmetry": 0.21, "isotope": "51V", "quadrupole_coupling_size_MHz": 1.98, "highest_NQR_line_MHz": 0.423}, "Cr": {"Vzz_1e21_V_per_m2": -1.87, "asymmetry": 0.6, "isotope": "53Cr", "quadrupole_coupling_size_MHz": 6.79, "highest_NQR_line_MHz": 3.59}, "B1": {"Vzz_1e21_V_per_m2": 0.16, "asymmetry": 0.77, "Vzz_axis": "along c", "isotope": "11B", "quadrupole_coupling_size_MHz": 0.159, "highest_NQR_line_MHz": 0.087}, "B2": {"Vzz_1e21_V_per_m2": 0.27, "asymmetry": 0.2, "Vzz_axis": "along a", "isotope": "11B", "quadrupole_coupling_size_MHz": 0.265, "highest_NQR_line_MHz": 0.133}, "B3": {"Vzz_1e21_V_per_m2": -0.2, "asymmetry": 0.53, "Vzz_axis": "at 34° to its shortest bond (to B)", "isotope": "11B", "quadrupole_coupling_size_MHz": 0.194, "highest_NQR_line_MHz": 0.102}}}, "structure": {"cell": {"a": 2.994, "b": 18.133, "c": 2.957}, "sites": [["V", "4c", 0, 0.0716, 0.25], ["Cr", "4c", 0, 0.7964, 0.25], ["B", "4c", 0, 0.3806, 0.25], ["B", "4c", 0, 0.4761, 0.25], ["B", "4c", 0, 0.672, 0.25]], "relaxed_in": "r²SCAN", "starting_structure": "a calculated one, made by putting other elements into a structure from the Materials Project or the Crystallography Open Database and relaxing it with the learned potential PET-OMat"}, "ground_state": {"method": "r²SCAN", "program": "dft", "energy_above_hull_meV_per_atom": 0, "magnetic_order": "antiferromagnetic"}, "notes_on_the_results": {"notes": ["By Löwdin's projections, B1's p orbital along the axis of Vzz holds 0.85 electrons, and the two across it 0.90 each on average; B2's p orbital along the axis of Vzz holds 0.92 electrons, and the two across it 0.88 each on average; B3's p orbital along the axis of Vzz holds 0.85 electrons, and the two across it 0.90 each on average. These counts move charge from anions to cations, so they compare only between sites with like neighbours, and to about 0.03 electron. In our tests an imbalance of under 0.2 electron followed the gradient poorly.", "At V and Cr, a coarser mesh of k-points may change the gradient by up to a quarter, or by 0.04 × 10²¹ V/m² where it is small."]}, "run_times": {"this_property": ["r²SCAN single point with electric field gradients, 2 runs (20 atoms, spin-polarised): 92 s (600 k-points) and 2.2 min (1,248 k-points) on 16 vCPUs (AMD EPYC).", "r²SCAN single point (20 atoms, 600 k-points, spin-polarised): 92 s on 16 vCPUs (AMD EPYC).", "Together these used 84 vCPU-minutes."]}}